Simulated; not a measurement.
{"formula": "Cr3W(PO4)6", "space_group": "P1", "property": "infrared spectrum", "method": {"name": "r²SCAN+U (U = 1 eV on Cr and 3 eV on W), from the harmonic vibrations at Γ and the Born charges, with those charges from Berry phases, and with the electronic permittivity in HSE06", "program": "dft", "known_error": "In our tests of r²SCAN on 200 measured infrared and Raman lines of 41 crystals, half of the frequencies were within 1.6% and nine in ten within 7%, soft ones worst, but no intensity was compared with a measurement; none of those tests was on a magnet."}, "notes": ["In our tests HSE06's electronic permittivity was 5% below the measured one in MnO, and 7 to 25% below PBEsol+U's in four oxides.", "By symmetry, the optical modes are 99A, seen in both Raman and infrared spectra.", "Only a few kinds of bond are examined in naming a mode's motion, so it may also stretch others.", "The lines are at their harmonic, transverse frequencies. Stability away from Γ wasn't calculated. Intensities are areas, averaged over directions and for a mole of the formula as it's written. A relative one has the largest as 100. Only the main shares of the kinetic energy are given.", "The values leave out spin–orbit coupling.", "The remaining notes are on the crystal's structure and ground state.", "r²SCAN+U can choose the wrong magnetic order, or give one to a crystal that really has none.", "With a U, an order of the d orbitals can distort a crystal far more than it really does."], "caution": "The crystal's structure or ground state is in some doubt; see the notes after the results.", "values": {"infrared_active_lines": 99, "strongest_line_cm-1": 863, "its_intensity_km_per_mol": 7282, "total_intensity_km_per_mol": 64265, "highest_polar_longitudinal_frequency_cm-1": 1251, "lines": [{"frequency_cm-1": 57, "symmetry": "A", "relative_intensity": 1, "raman_active": true, "kinetic_energy": "O 85%", "motion": "turns PO₄ groups"}, {"frequency_cm-1": 72, "symmetry": "A", "relative_intensity": 0, "raman_active": true, "kinetic_energy": "O 85%", "motion": "turns PO₄ groups"}, {"frequency_cm-1": 114, "symmetry": "A", "relative_intensity": 0, "raman_active": true, "kinetic_energy": "O 81%", "motion": "turns PO₄ groups"}, {"frequency_cm-1": 120, "symmetry": "A", "relative_intensity": 0, "raman_active": true, "kinetic_energy": "O 80%", "motion": "turns PO₄ groups"}, {"frequency_cm-1": 137, "symmetry": "A", "relative_intensity": 0, "raman_active": true, "kinetic_energy": "O 74%, Cr 18%", "motion": "turns PO₄ groups"}, {"frequency_cm-1": 142, "symmetry": "A", "relative_intensity": 0, "raman_active": true, "kinetic_energy": "O 65%, P 15%"}, {"frequency_cm-1": 143, "symmetry": "A", "relative_intensity": 0, "raman_active": true, "kinetic_energy": "W 39%, O 34%, P 16%"}, {"frequency_cm-1": 147, "symmetry": "A", "relative_intensity": 0, "raman_active": true, "kinetic_energy": "O 59%, W 18%, P 15%"}, {"frequency_cm-1": 156, "symmetry": "A", "relative_intensity": 0, "raman_active": true, "kinetic_energy": "O 65%"}, {"frequency_cm-1": 161, "symmetry": "A", "relative_intensity": 2, "raman_active": true, "kinetic_energy": "O 72%, P 18%", "motion": "shifts PO₄ groups"}, {"frequency_cm-1": 165, "symmetry": "A", "relative_intensity": 1, "raman_active": true, "kinetic_energy": "O 61%, P 16%"}, {"frequency_cm-1": 169, "symmetry": "A", "relative_intensity": 0, "raman_active": true, "kinetic_energy": "O 75%"}, {"frequency_cm-1": 177, "symmetry": "A", "relative_intensity": 0, "raman_active": true, "kinetic_energy": "O 64%, Cr 19%"}, {"frequency_cm-1": 182, "symmetry": "A", "relative_intensity": 2, "raman_active": true, "kinetic_energy": "O 71%, Cr 16%"}, {"frequency_cm-1": 183, "symmetry": "A", "relative_intensity": 1, "raman_active": true, "kinetic_energy": "O 76%", "motion": "turns PO₄ groups"}, {"frequency_cm-1": 192, "symmetry": "A", "relative_intensity": 4, "raman_active": true, "kinetic_energy": "O 61%, Cr 22%, P 15%"}, {"frequency_cm-1": 201, "symmetry": "A", "relative_intensity": 1, "raman_active": true, "kinetic_energy": "O 53%, P 28%, Cr 18%", "motion": "shifts PO₄ groups"}, {"frequency_cm-1": 202, "symmetry": "A", "relative_intensity": 0, "raman_active": true, "kinetic_energy": "O 51%, Cr 26%, P 21%"}, {"frequency_cm-1": 215, "symmetry": "A", "relative_intensity": 0, "raman_active": true, "kinetic_energy": "O 68%, P 16%"}, {"frequency_cm-1": 219, "symmetry": "A", "relative_intensity": 0, "raman_active": true, "kinetic_energy": "O 76%"}, {"frequency_cm-1": 235, "symmetry": "A", "relative_intensity": 4, "raman_active": true, "kinetic_energy": "O 86%", "motion": "turns PO₄ groups"}, {"frequency_cm-1": 245, "symmetry": "A", "relative_intensity": 1, "raman_active": true, "kinetic_energy": "O 87%", "motion": "turns PO₄ groups"}, {"frequency_cm-1": 250, "symmetry": "A", "relative_intensity": 0, "raman_active": true, "kinetic_energy": "O 83%"}, {"frequency_cm-1": 252, "symmetry": "A", "relative_intensity": 0, "raman_active": true, "kinetic_energy": "O 86%"}, {"frequency_cm-1": 264, "symmetry": "A", "relative_intensity": 8, "raman_active": true, "kinetic_energy": "O 74%"}, {"frequency_cm-1": 266, "symmetry": "A", "relative_intensity": 4, "raman_active": true, "kinetic_energy": "O 75%"}, {"frequency_cm-1": 269, "symmetry": "A", "relative_intensity": 6, "raman_active": true, "kinetic_energy": "O 71%, Cr 17%"}, {"frequency_cm-1": 278, "symmetry": "A", "relative_intensity": 1, "raman_active": true, "kinetic_energy": "O 74%"}, {"frequency_cm-1": 285, "symmetry": "A", "relative_intensity": 6, "raman_active": true, "kinetic_energy": "O 79%"}, {"frequency_cm-1": 292, "symmetry": "A", "relative_intensity": 10, "raman_active": true, "kinetic_energy": "O 82%"}, {"frequency_cm-1": 297, "symmetry": "A", "relative_intensity": 9, "raman_active": true, "kinetic_energy": "O 77%, P 15%"}, {"frequency_cm-1": 307, "symmetry": "A", "relative_intensity": 0, "raman_active": true, "kinetic_energy": "O 80%"}, {"frequency_cm-1": 307, "symmetry": "A", "relative_intensity": 1, "raman_active": true, "kinetic_energy": "O 76%"}, {"frequency_cm-1": 311, "symmetry": "A", "relative_intensity": 23, "raman_active": true, "kinetic_energy": "O 77%, Cr 15%"}, {"frequency_cm-1": 321, "symmetry": "A", "relative_intensity": 8, "raman_active": true, "kinetic_energy": "O 73%, Cr 20%"}, {"frequency_cm-1": 331, "symmetry": "A", "relative_intensity": 6, "raman_active": true, "kinetic_energy": "O 72%, Cr 17%"}, {"frequency_cm-1": 334, "symmetry": "A", "relative_intensity": 17, "raman_active": true, "kinetic_energy": "O 60%, Cr 37%"}, {"frequency_cm-1": 337, "symmetry": "A", "relative_intensity": 3, "raman_active": true, "kinetic_energy": "O 66%, Cr 25%"}, {"frequency_cm-1": 344, "symmetry": "A", "relative_intensity": 2, "raman_active": true, "kinetic_energy": "O 66%, Cr 25%"}, {"frequency_cm-1": 354, "symmetry": "A", "relative_intensity": 27, "raman_active": true, "kinetic_energy": "O 78%"}, {"frequency_cm-1": 359, "symmetry": "A", "relative_intensity": 21, "raman_active": true, "kinetic_energy": "O 82%"}, {"frequency_cm-1": 361, "symmetry": "A", "relative_intensity": 19, "raman_active": true, "kinetic_energy": "O 72%, Cr 16%"}, {"frequency_cm-1": 367, "symmetry": "A", "relative_intensity": 11, "raman_active": true, "kinetic_energy": "O 77%"}, {"frequency_cm-1": 372, "symmetry": "A", "relative_intensity": 3, "raman_active": true, "kinetic_energy": "O 82%", "motion": "bends PO₄ groups"}, {"frequency_cm-1": 378, "symmetry": "A", "relative_intensity": 7, "raman_active": true, "kinetic_energy": "O 74%, Cr 18%"}, {"frequency_cm-1": 384, "symmetry": "A", "relative_intensity": 16, "raman_active": true, "kinetic_energy": "O 69%, Cr 21%"}, {"frequency_cm-1": 388, "symmetry": "A", "relative_intensity": 7, "raman_active": true, "kinetic_energy": "O 76%, Cr 18%"}, {"frequency_cm-1": 414, "symmetry": "A", "relative_intensity": 3, "raman_active": true, "kinetic_energy": "O 82%", "motion": "bends PO₄ groups"}, {"frequency_cm-1": 419, "symmetry": "A", "relative_intensity": 0, "raman_active": true, "kinetic_energy": "O 86%", "motion": "bends PO₄ groups"}, {"frequency_cm-1": 428, "symmetry": "A", "relative_intensity": 2, "raman_active": true, "kinetic_energy": "O 90%", "motion": "bends PO₄ groups"}, {"frequency_cm-1": 429, "symmetry": "A", "relative_intensity": 3, "raman_active": true, "kinetic_energy": "O 92%", "motion": "bends PO₄ groups"}, {"frequency_cm-1": 436, "symmetry": "A", "relative_intensity": 1, "raman_active": true, "kinetic_energy": "O 92%", "motion": "bends PO₄ groups"}, {"frequency_cm-1": 455, "symmetry": "A", "relative_intensity": 5, "raman_active": true, "kinetic_energy": "O 83%", "motion": "bends PO₄ groups"}, {"frequency_cm-1": 456, "symmetry": "A", "relative_intensity": 0, "raman_active": true, "kinetic_energy": "O 93%", "motion": "bends PO₄ groups"}, {"frequency_cm-1": 462, "symmetry": "A", "relative_intensity": 0, "raman_active": true, "kinetic_energy": "O 87%", "motion": "bends PO₄ groups"}, {"frequency_cm-1": 464, "symmetry": "A", "relative_intensity": 0, "raman_active": true, "kinetic_energy": "O 87%", "motion": "bends PO₄ groups"}, {"frequency_cm-1": 481, "symmetry": "A", "relative_intensity": 2, "raman_active": true, "kinetic_energy": "O 71%, Cr 24%", "motion": "bends PO₄ groups"}, {"frequency_cm-1": 519, "symmetry": "A", "relative_intensity": 1, "raman_active": true, "kinetic_energy": "O 57%, P 42%", "motion": "bends PO₄ groups"}, {"frequency_cm-1": 525, "symmetry": "A", "relative_intensity": 1, "raman_active": true, "kinetic_energy": "O 55%, P 42%", "motion": "bends PO₄ groups"}, {"frequency_cm-1": 541, "symmetry": "A", "relative_intensity": 0, "raman_active": true, "kinetic_energy": "O 56%, P 39%", "motion": "bends PO₄ groups"}, {"frequency_cm-1": 542, "symmetry": "A", "relative_intensity": 0, "raman_active": true, "kinetic_energy": "O 53%, P 43%", "motion": "bends PO₄ groups"}, {"frequency_cm-1": 546, "symmetry": "A", "relative_intensity": 2, "raman_active": true, "kinetic_energy": "O 49%, P 45%", "motion": "bends PO₄ groups"}, {"frequency_cm-1": 555, "symmetry": "A", "relative_intensity": 0, "raman_active": true, "kinetic_energy": "O 59%, P 37%", "motion": "bends PO₄ groups"}, {"frequency_cm-1": 571, "symmetry": "A", "relative_intensity": 3, "raman_active": true, "kinetic_energy": "O 56%, P 33%", "motion": "bends PO₄ groups"}, {"frequency_cm-1": 572, "symmetry": "A", "relative_intensity": 5, "raman_active": true, "kinetic_energy": "O 53%, P 34%", "motion": "bends PO₄ groups"}, {"frequency_cm-1": 575, "symmetry": "A", "relative_intensity": 1, "raman_active": true, "kinetic_energy": "O 56%, P 33%", "motion": "bends PO₄ groups"}, {"frequency_cm-1": 586, "symmetry": "A", "relative_intensity": 0, "raman_active": true, "kinetic_energy": "O 59%, P 28%", "motion": "bends PO₄ groups"}, {"frequency_cm-1": 591, "symmetry": "A", "relative_intensity": 0, "raman_active": true, "kinetic_energy": "O 54%, P 32%", "motion": "bends PO₄ groups"}, {"frequency_cm-1": 597, "symmetry": "A", "relative_intensity": 0, "raman_active": true, "kinetic_energy": "O 54%, P 31%", "motion": "bends PO₄ groups"}, {"frequency_cm-1": 618, "symmetry": "A", "relative_intensity": 4, "raman_active": true, "kinetic_energy": "O 56%, P 40%", "motion": "bends PO₄ groups"}, {"frequency_cm-1": 620, "symmetry": "A", "relative_intensity": 5, "raman_active": true, "kinetic_energy": "O 57%, P 37%", "motion": "bends PO₄ groups"}, {"frequency_cm-1": 626, "symmetry": "A", "relative_intensity": 2, "raman_active": true, "kinetic_energy": "O 54%, P 40%", "motion": "bends PO₄ groups"}, {"frequency_cm-1": 652, "symmetry": "A", "relative_intensity": 3, "raman_active": true, "kinetic_energy": "O 56%, P 34%", "motion": "bends PO₄ groups"}, {"frequency_cm-1": 654, "symmetry": "A", "relative_intensity": 2, "raman_active": true, "kinetic_energy": "O 58%, P 31%", "motion": "bends PO₄ groups"}, {"frequency_cm-1": 668, "symmetry": "A", "relative_intensity": 0, "raman_active": true, "kinetic_energy": "O 56%, P 32%", "motion": "bends PO₄ groups"}, {"frequency_cm-1": 854, "symmetry": "A", "relative_intensity": 43, "raman_active": true, "kinetic_energy": "O 75%, P 25%", "motion": "stretches P–O antisymmetrically"}, {"frequency_cm-1": 863, "symmetry": "A", "relative_intensity": 100, "raman_active": true, "kinetic_energy": "O 74%, P 25%", "motion": "stretches P–O antisymmetrically"}, {"frequency_cm-1": 874, "symmetry": "A", "relative_intensity": 69, "raman_active": true, "kinetic_energy": "O 74%, P 25%", "motion": "stretches P–O antisymmetrically"}, {"frequency_cm-1": 891, "symmetry": "A", "relative_intensity": 15, "raman_active": true, "kinetic_energy": "O 78%, P 22%", "motion": "stretches P–O antisymmetrically"}, {"frequency_cm-1": 903, "symmetry": "A", "relative_intensity": 2, "raman_active": true, "kinetic_energy": "O 80%, P 20%", "motion": "stretches P–O antisymmetrically"}, {"frequency_cm-1": 948, "symmetry": "A", "relative_intensity": 42, "raman_active": true, "kinetic_energy": "O 62%, P 37%", "motion": "stretches P–O antisymmetrically"}, {"frequency_cm-1": 967, "symmetry": "A", "relative_intensity": 19, "raman_active": true, "kinetic_energy": "O 66%, P 33%", "motion": "stretches P–O antisymmetrically"}, {"frequency_cm-1": 986, "symmetry": "A", "relative_intensity": 58, "raman_active": true, "kinetic_energy": "O 69%, P 30%", "motion": "stretches P–O antisymmetrically"}, {"frequency_cm-1": 997, "symmetry": "A", "relative_intensity": 20, "raman_active": true, "kinetic_energy": "O 67%, P 32%", "motion": "stretches P–O antisymmetrically"}, {"frequency_cm-1": 1016, "symmetry": "A", "relative_intensity": 3, "raman_active": true, "kinetic_energy": "O 72%, P 27%", "motion": "stretches P–O antisymmetrically"}, {"frequency_cm-1": 1029, "symmetry": "A", "relative_intensity": 55, "raman_active": true, "kinetic_energy": "O 70%, P 29%", "motion": "stretches P–O antisymmetrically"}, {"frequency_cm-1": 1038, "symmetry": "A", "relative_intensity": 12, "raman_active": true, "kinetic_energy": "O 81%, P 18%", "motion": "stretches P–O"}, {"frequency_cm-1": 1057, "symmetry": "A", "relative_intensity": 6, "raman_active": true, "kinetic_energy": "O 89%", "motion": "stretches P–O"}, {"frequency_cm-1": 1062, "symmetry": "A", "relative_intensity": 17, "raman_active": true, "kinetic_energy": "O 76%, P 24%", "motion": "stretches P–O"}, {"frequency_cm-1": 1065, "symmetry": "A", "relative_intensity": 20, "raman_active": true, "kinetic_energy": "O 76%, P 23%", "motion": "stretches P–O"}, {"frequency_cm-1": 1075, "symmetry": "A", "relative_intensity": 1, "raman_active": true, "kinetic_energy": "O 79%, P 20%", "motion": "stretches P–O"}, {"frequency_cm-1": 1078, "symmetry": "A", "relative_intensity": 15, "raman_active": true, "kinetic_energy": "O 81%, P 18%", "motion": "stretches P–O"}, {"frequency_cm-1": 1086, "symmetry": "A", "relative_intensity": 23, "raman_active": true, "kinetic_energy": "O 85%", "motion": "stretches P–O"}, {"frequency_cm-1": 1092, "symmetry": "A", "relative_intensity": 18, "raman_active": true, "kinetic_energy": "O 81%, P 19%", "motion": "stretches P–O"}, {"frequency_cm-1": 1106, "symmetry": "A", "relative_intensity": 8, "raman_active": true, "kinetic_energy": "O 77%, P 23%", "motion": "stretches P–O"}, {"frequency_cm-1": 1117, "symmetry": "A", "relative_intensity": 32, "raman_active": true, "kinetic_energy": "O 70%, P 29%", "motion": "stretches P–O antisymmetrically"}, {"frequency_cm-1": 1150, "symmetry": "A", "relative_intensity": 2, "raman_active": true, "kinetic_energy": "O 66%, P 34%", "motion": "stretches P–O antisymmetrically"}, {"frequency_cm-1": 1162, "symmetry": "A", "relative_intensity": 1, "raman_active": true, "kinetic_energy": "O 75%, P 24%", "motion": "stretches P–O antisymmetrically"}, {"frequency_cm-1": 1183, "symmetry": "A", "relative_intensity": 8, "raman_active": true, "kinetic_energy": "O 69%, P 31%", "motion": "stretches P–O antisymmetrically"}]}, "structure": {"cell": {"a": 8.269, "b": 8.277, "c": 8.659, "alpha": 61.6, "beta": 61.64, "gamma": 60.09}, "sites": [["Cr", "1a", 0, 0, 0], ["Cr", "1a", 0.2056, 0.2193, 0.3548], ["Cr", "1a", 0.4999, 0.5048, 0.4848], ["W", "1a", 0.7135, 0.7189, 0.8424], ["P", "1a", 0.1119, 0.3837, 0.6667], ["P", "1a", 0.3144, 0.893, 0.179], ["P", "1a", 0.3807, 0.8331, 0.6654], ["P", "1a", 0.6054, 0.3181, 0.1803], ["P", "1a", 0.8281, 0.1168, 0.6691], ["P", "1a", 0.8847, 0.6114, 0.1838], ["O", "1a", 0.0205, 0.0924, 0.5092], ["O", "1a", 0.0418, 0.4052, 0.2091], ["O", "1a", 0.056, 0.2308, 0.8496], ["O", "1a", 0.0775, 0.3806, 0.5115], ["O", "1a", 0.1146, 0.964, 0.1559], ["O", "1a", 0.2333, 0.8511, 0.8501], ["O", "1a", 0.3142, 0.3746, 0.6301], ["O", "1a", 0.3354, 0.0497, 0.2034], ["O", "1a", 0.3375, 0.6965, 0.33], ["O", "1a", 0.367, 0.0261, 0.5093], ["O", "1a", 0.3748, 0.6766, 0.624], ["O", "1a", 0.3953, 0.3423, 0.2209], ["O", "1a", 0.4768, 0.8579, 0.9933], ["O", "1a", 0.5872, 0.7612, 0.687], ["O", "1a", 0.6301, 0.354, 0.3255], ["O", "1a", 0.6528, 0.4851, 0.9947], ["O", "1a", 0.6672, 0.314, 0.6353], ["O", "1a", 0.6934, 0.6276, 0.3406], ["O", "1a", 0.7511, 0.1221, 0.1586], ["O", "1a", 0.7597, 0.9565, 0.6951], ["O", "1a", 0.844, 0.6608, 0.0038], ["O", "1a", 0.857, 0.0598, 0.851], ["O", "1a", 0.9566, 0.586, 0.6981], ["O", "1a", 0.9607, 0.7611, 0.1493]], "relaxed_in": "r²SCAN+U (U = 1 eV on Cr and 3 eV on W)", "starting_structure": "a calculated one from the Materials Project"}, "ground_state": {"method": "r²SCAN+U", "program": "dft", "energy_above_hull_meV_per_atom": 28, "magnetic_order": "ferromagnetic"}, "notes_on_the_results": {"notes": ["The Born charges, as means over directions and each element's atoms, are 5.77 for Cr, 8.48 for W, 5.20 for P and −2.38 for O. A line's dipole needn't follow from the mean Born charges, since their principal values run from 2.95 to 7.07 for P and from −6.13 to −0.81 for O.", "The remaining notes are on the crystal's structure and ground state.", "The crystal's relaxation began in space group R3 with 34 atoms in the primitive cell, and didn't keep that symmetry.", "In our tests on oxides of tetravalent or pentavalent Cr, so narrow a gap in r²SCAN with a U was typically a quarter of HSE06's. So it may be several times too narrow, though the only one that we could set against measurement was too wide."]}, "run_times": {"this_property": ["r²SCAN+U finite-difference Γ-point phonons with their ground state (34 atoms, 5×5×5 k-mesh, spin-polarised): 7.3 h on 16 vCPUs (Intel Xeon).", "r²SCAN+U single point with Berry-phase polarisation, 205 runs (34 atoms, 5×5×5 k-mesh, spin-polarised): 66 s to 4.7 min each on 16 vCPUs, summing to 9.4 h.", "HSE06 single point (34 atoms, 3×3×3 k-mesh, spin-polarised): 71 min on 16 vCPUs (Intel Xeon).", "HSE06 DFPT permittivity and Born charges with their ground state (34 atoms, 3×3×3 k-mesh, further k-points of its own for the field's response, spin-polarised): 38 min on 32 vCPUs (Intel Xeon).", "Together these used 306 vCPU-hours."]}}